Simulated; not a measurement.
{"formula": "HgIn2Te4", "space_group": "I-4", "property": "relaxed structure and ground state", "method": {"name": "PBE+D3", "program": "dft", "in_general": "The crystal is relaxed with density functional theory in a plane-wave PAW code, using PBE+D3, with spin. That is PBE, a GGA functional, with the D3(BJ) correction for dispersion forces. DFT starts from a learned potential's guess (PET-MAD or PET-OMat) where that lies near the starting structure, and from the starting structure too where the guess goes far. A few collinear magnetic orders are tried wherever a moment survives, and the relaxation keeps the starting symmetry unless such an order lowers it. All this is at 0 K, for perfectly ordered crystals, without zero-point energy, spin–orbit coupling or a Hubbard U.", "caveats": ["Spin–orbit coupling, which is left out, may narrow or close this gap. In our tests on 257 tellurides, pooled over methods from PBE and r²SCAN to hybrids and G₀W₀, it took 0.2 eV off the gap in the median, and up to 0.6.", "Two orderings of Hg and In have been reported. This is the one in I-4, and the one in I-42m is calculated apart."]}, "values": {"volume_Å3_per_atom": 34.65, "density_g_per_cm3": 6.44, "formation_energy_eV_per_atom": -0.239, "band_gap_eV": 0.53, "least_direct_gap_eV": 0.53, "magnetic_order": "none"}, "structure": {"cell": {"a": 6.246, "c": 12.432}, "sites": [["Hg", "2a", 0, 0, 0], ["In", "2b", 0, 0, 0.5], ["In", "2c", 0, 0.5, 0.25], ["Te", "8g", 0.2163, 0.2794, 0.6407]], "relaxed_in": "PBE+D3", "starting_structure": "a measured one from the Crystallography Open Database", "before_relaxation": {"space_group": "I-4", "cell": {"a": 6.186, "c": 12.37}, "sites": [["Hg", "2a", 0, 0, 0], ["In", "2b", 0, 0, 0.5], ["In", "2c", 0, 0.5, 0.25], ["Te", "8g", 0.23, 0.27, 0.635]]}}, "measured": ["Measured at an unlisted temperature: a = 6.186 Å and c = 12.370 Å (Hahn et al., Zeitschrift für anorganische und allgemeine Chemie 279, 241, 1955; COD 1537380). The relaxed volume is 2.5% larger. In the measured cell, the relaxed fractional coordinates put every atom within 0.13 Å of its measured place."], "notes_on_the_results": {"notes": ["Relaxed HgIn₂Te₄: space group I-4, 7 atoms in the primitive cell, 34.65 Å³ per atom, 6.44 g/cm³", "Neighbours: Hg has 4 Te at 2.85 Å [HgTe₄ tetrahedron, angles 104 to 112°]. In1 has 4 Te at 2.82 Å [InTe₄ tetrahedron, angles 103 to 113°]. In2 has 4 Te at 2.83 Å [InTe₄ tetrahedron, angles 103 to 123°]. Te has 2 In at 2.82 and 2.83 Å and 1 Hg at 2.85 Å.", "Formation energy: −0.239 eV per atom, from bcc Hg (space group Im-3m; PBE+D3 puts this form 10 meV per atom lower than α-Hg), fcc In (space group Fm-3m, not its usual form) and trigonal Te (space group P3_121).", "Magnetism: no moments survive from a start with parallel spins.", "Band gap (PBE+D3): 0.53 eV, direct, at Γ. Spin–orbit coupling, which is left out, may narrow or close this gap. In our tests on 257 tellurides, pooled over methods from PBE and r²SCAN to hybrids and G₀W₀, it took 0.2 eV off the gap in the median, and up to 0.6."]}, "run_times": {"this_calculation": ["PBE+D3 single point, 3 runs (7 atoms): from 8 s (144 k-points) to 10 s (6×6×6 k-mesh) on 4 vCPUs (AMD EPYC), summing to 28 s.", "PBE+D3 relaxation (7 atoms, 75 k-points, 7 steps): 16 s on 4 vCPUs (AMD EPYC).", "PBE+D3 single point with band energies, 2 runs (7 atoms, 5×5×5 k-mesh): 7 s (bands at 3 k-points) and 21 s (bands at 80 k-points) on 4 vCPUs (AMD EPYC).", "s-dftd3, D3 dispersion energies at several volumes (7 atoms): 1 s on 4 vCPUs (Intel Xeon).", "Together these used 4.9 vCPU-minutes."]}}